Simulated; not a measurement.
{"formula": "Ba2CoSi2O7", "space_group": "P-42_1m", "property": "magnetic ordering temperature, exchange couplings and magnons", "method": {"name": "r²SCAN+U (U = 2.3 eV on Co) fit to collinear orders' energies, with a classical Monte Carlo", "program": "The DFT code and UppASD 6.0.2", "known_error": "On oxides and fluorides with a U it was mostly too low, and came within a quarter of the measured ordering temperature for 7 of 9 in our first test but only 1 of 11 in a second, where it gave 0.1 to 2 times the measured one, and it was far too high for a ferromagnetic iodide."}, "notes": ["The couplings are from the energies of collinear orders, with the relaxed crystal held. 13 runs were made, in cells of up to 48 atoms. The k-meshes have 12 to 27 points.", "The magnons are from linear spin-wave theory without anisotropy.", "The Curie–Weiss temperature is much rougher than an ordering temperature, and can have the wrong sign where couplings compete.", "A coupling's neighbours are the number of such pairs that an atom of its first site has, on average.", "With the same couplings, quantum spins S would have mean-field and Curie–Weiss temperatures (S + 1)/S times as large as these classical ones.", "With a U the couplings and magnons may still be too strong. Classical spins order too low, which can hide that in the temperature.", "The remaining notes are on the crystal's structure and ground state.", "In our tests on oxides, the gap in r²SCAN with a U missed measured ones by 0.5 eV on average, and was about as often too wide as too narrow.", "r²SCAN+U can choose the wrong magnetic order, or give one to a crystal that really has none."], "caution": "Some of these results are doubtful; see the notes after them.", "values": {"neel_temperature_K": 5.8, "mean_field_temperature_K": 12, "curie_weiss_temperature_K": -12, "model_keeps_the_order": true, "magnon_bandwidth_meV": 2.0, "fastest_magnon_speed_km_per_s": 1.3, "slowest_magnon_speed_km_per_s": 0.12, "mean_spins_with_what_they_induce_μB": {"Co": 3.0}, "chief_couplings": [{"pair": "Co–Co", "distance_Å": 5.42, "neighbours": 2, "spins": "parallel", "J_meV": 0.0}, {"pair": "Co–Co", "distance_Å": 5.83, "neighbours": 4, "spins": "opposed", "J_meV": -0.76}, {"pair": "Co–Co", "distance_Å": 7.95, "neighbours": 8, "spins": "opposed", "J_meV": 0.0}, {"pair": "Co–Co", "distance_Å": 8.24, "neighbours": 4, "spins": "parallel", "J_meV": -0.01}]}, "structure": {"cell": {"a": 8.239, "c": 5.415}, "sites": [["Ba", "4e", 0.1653, 0.6653, 0.4906], ["Co", "2a", 0, 0, 0], ["Si", "4e", 0.3637, 0.8637, 0.042], ["O", "2c", 0, 0.5, 0.8629], ["O", "4e", 0.3602, 0.8602, 0.746], ["O", "8f", 0.0779, 0.1962, 0.8222]], "relaxed_in": "r²SCAN+U (U = 2.3 eV on Co)", "starting_structure": "a measured one from the Crystallography Open Database"}, "ground_state": {"method": "r²SCAN+U", "program": "dft", "energy_above_hull_meV_per_atom": 0, "magnetic_order": "antiferromagnetic"}, "notes_on_the_results": {"notes": ["They are fitted to E = −Σ J e·e over pairs of unit vectors, so a positive J favours parallel spins. There are 4 couplings, out to 8.2 Å, which take in those of longer bonds. The fit misses the energies by 0.00 meV per spin, where those energies span 3.0 meV per spin.", "All of one atom's couplings add up to: Co +3.01 meV. In such a sum each counts as positive where it favours this order. In the model, parallel spins lie 3.0 meV per spin above this order, with the structure held.", "In the model this order is stable against every small turn, so no spiral, canting or other order lies lower.", "Its layers or chains are hardly coupled, or their couplings cancel, and a lone layer or chain of such spins never quite orders. So the Monte Carlo's figure is only an estimate: the temperature at which the order spreads across the finite sample that was simulated, or across one of its layers. Whether and where the real crystal orders would depend on its anisotropy and on quantum fluctuations, which are left out."]}, "run_times": {"this_property": ["r²SCAN+U single point, 3 runs (spin-polarised): from 44 s (24 atoms, 24 k-points) to 2.1 min (48 atoms, 12 k-points) on 4 vCPUs (AMD EPYC), summing to 3.6 min.", "r²SCAN+U single point, 10 runs (48 atoms, spin-polarised): from 25 s to 71 s (both of those: 3×3×3 k-mesh) on 16 vCPUs, summing to 7.8 min.", "UppASD, classical Heisenberg Monte Carlo temperature scan with the model's ground state and spin waves (2 spins and 18 couplings per cell, supercells of some thousands of spins): 32 s on 16 vCPUs (Intel Xeon).", "Together these used 2.5 vCPU-hours."]}}